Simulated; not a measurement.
{"formula": "KTbS2", "space_group": "R-3m", "property": "point defect", "of": {"defect": "interstitial S"}, "method": {"name": "HSE06 supercell at one k-point, with the atoms held where r²SCAN+rVV10 left them after a search in PBEsol, and corrected for its size", "program": "VASP 6.6.1, with our DFT code for the band gap and the permittivities, and pydefect 0.10.1 for the correction"}, "notes": ["Charges from +4 to −2 were calculated, in a supercell of 48 atoms whose images lie 11.1 Å apart. There, at one mean-value k-point, away from Γ, VASP relaxed 23 defect structures with PBEsol, and then, with r²SCAN+rVV10, the best at each charge that the defect held. A relaxation stops, often at its first step in the second functional, once it is predicted to gain under 4 meV more in the first or 8 meV in the second, and that gain is counted. One that runs out of steps may have up to 50 meV left. The size correction (after Kumagai and Oba) uses a static permittivity of 7.0 to 13.4 by axis.", "Only its likeliest places were calculated, so a lower one may have been missed. Only the nearest neighbours are listed, so longer bonds may be left out.", "The remaining notes are on the crystal's structure and ground state.", "Tb is calculated as trivalent, with its 4f electrons held in the core, so their moment and levels are left out. Its PAW file is pslibrary's, regenerated with an added f projector that was set by agreement with VASP.", "The gap in r²SCAN+rVV10 is usually too narrow, but the 4f levels that are left out, above all Pr's and Tb's, can really lie inside a wide gap, and make the real one narrower still."], "caution": "Some of these results are doubtful; see the notes after them.", "structure": {"cell": {"a": 4.037, "c": 21.801}, "sites": [["K", "3a", 0, 0, 0], ["Tb", "3b", 0, 0, 0.5], ["S", "6c", 0, 0, 0.2351]], "relaxed_in": "r²SCAN+rVV10", "starting_structure": "a measured one from the Crystallography Open Database"}, "values": {"host_band_gap_eV": 3.2, "stable_charges": null, "transition_levels": [{"charges": "+2/0", "above_valence_band_eV": null, "below_conduction_band_eV": null}, {"charges": "0/-2", "above_valence_band_eV": null, "below_conduction_band_eV": null}]}, "ground_state": {"method": "r²SCAN+rVV10", "program": "our DFT code", "energy_above_hull_meV_per_atom": 0, "magnetic_order_without_4f_moments": "none"}, "notes_on_the_results": {"notes": ["VASP then ran HSE06 on five of the defect's structures and on the perfect cell, with the atoms held. Those are the states that were stable in r²SCAN or might become so, and the hybrid hasn't tested any other charge. The valence-band top is the perfect cell's highest level, moved by r²SCAN's step from its k-point to the true top, and the gap of 3.2 eV is HSE06's by our DFT code. The 4f electrons of Tb are held in the core, so any band edge, level or trapping that they would bring is left out.", "As the Fermi level rises through the gap, the defect's charge seems to go from +2 to 0, then −2. (+2/0) isn't settled, and came out 0.49 eV above the valence-band top and 2.71 eV below the conduction-band bottom. It takes more than one electron at once (negative U), and there the charge +1 lies 0.12 eV higher. (0/−2) isn't settled: at a charge of −1, the search for a trapped hole found only one that has at most a quarter of its orbital on any one atom, and whose depth this method can't give. Such a carrier can still be a small polaron that one atom shares with its neighbours. By r²SCAN or r²SCAN+rVV10, with the self-interaction taken out, most that we examined had over two thirds of their orbital on seven atoms. Whatever that state's energy, the charges 0 and −2 cross 3.04 eV above the valence-band top and 0.15 eV below the conduction-band bottom. The charge of 0 may not be stable at all, since the state at a charge of −1 may lie lower.", "Counting from the valence-band top, the study from r²SCAN+rVV10's energies, in the same gap, has (+2/+1) at 0.41 eV; (+1/0) at 0.47 eV; (0/−2) unsettled at 3.00 eV.", "At a charge of −2, it has 3 Tb at 2.60 Å, 1 K at 2.69 Å and 3 S at 2.81 Å. At a charge of 0, it has 1 S at 2.08 Å, and one S atom has moved 1.0 Å away from it. At a charge of +2, it has 2 S at 2.09 Å.", "HSE06 often makes so wide a gap too narrow, by a few tenths of an eV or, in the widest, by over 2 eV, so levels may lie further from one edge or both than is given, and one just inside the true gap may be missed."], "on_the_method": {"known_error": "This sort of defect wasn't checked systematically, but donors' levels deeper than 0.1 eV were 0.3 eV from measured ones on average, and anion vacancies' 0.5 eV."}}, "run_times": {"this_property": ["Our DFT code, r²SCAN single point, 2 runs (4 atoms): 6 s (108 k-points) and 8 s (400 k-points) on 4 vCPUs (AMD EPYC).", "Our DFT code, r²SCAN single point with band energies, 3 runs (4 atoms): from 5 s (108 k-points, bands at 8 k-points) to 7 s (196 k-points, bands at 4 k-points) on 4 vCPUs (AMD EPYC), summing to 19 s.", "Our DFT code, HSE06 single point (4 atoms, 108 k-points): 12 s on 16 vCPUs (AMD EPYC).", "Our DFT code, r²SCAN DFPT Γ-point phonons, permittivity and Born charges with their ground state (4 atoms, 108 k-points, 256-point k-mesh for the field's response in a reduced basis, 400-point k-mesh for the sum of the electric susceptibility): 2.7 min on 4 vCPUs (AMD EPYC).", "pydefect, finite-size charge corrections, 37 runs: 2 to 4 s each on 4 vCPUs, summing to 81 s.", "Its runs, timed or not, include those on the perfect crystal, and the semilocal search for the defect's structures."]}}